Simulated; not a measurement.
{"formula": "RhTe2Br", "space_group": "C2/m", "property": "band gap", "method": {"name": "HSE06, without phonons or spin–orbit coupling, but for the values that name the coupling", "program": "dft", "known_error": "In our tests on 13 compounds of Ru, Rh or Os without moments, to which it gave under 2.3 eV, HSE06's gap was always wider than the measured one, by 0.35 eV on average."}, "notes": ["HSE06's band edges were sought on its k-mesh, at points where the ground state's bands lie at or near their edges, and where its own levels pointed to a narrower gap. So a place that symmetry doesn't fix is usually taken from those bands, and is only rough.", "The change that spin–orbit coupling makes to the gap is from HSE06 made self-consistent with it.", "Coordinates of k are in the reciprocal axes of the conventional cell."], "values": {"band_gap_eV": 0.57, "gap_type": "indirect", "valence_top_at": "zone-boundary point k = (0, 0, 0.5)", "conduction_bottom_at": "near k = (0.37, 0.32, 0.17)", "least_direct_gap_eV": 1.25, "least_direct_gap_at": "zone-boundary point k = (0, 0, 0.5)", "band_gap_with_spin_orbit_eV": 0.54, "least_direct_gap_with_spin_orbit_eV": 1.08}, "structure": {"cell": {"a": 12.869, "b": 3.831, "c": 9.12, "beta": 104.21}, "sites": [["Rh", "4i", 0.1855, 0, 0.3145], ["Te", "4i", 0.1765, 0, 0.5991], ["Te", "4i", 0.1763, 0, 0.0264], ["Br", "4i", 0.4601, 0, 0.7478]], "relaxed_in": "r²SCAN+rVV10", "starting_structure": "a calculated one from the Alexandria database"}, "ground_state": {"method": "r²SCAN+rVV10", "program": "dft", "energy_above_hull_meV_per_atom": 32, "band_gap_eV": 0.27, "band_gap_with_spin_orbit_eV": 0.24, "magnetic_order": "none"}, "run_times": {"this_property": ["HSE06 single point with band energies, 2 runs (8 atoms): 12 s (25 k-points, bands at 2 k-points) and 45 s (96 k-points, bands at 7 k-points) on 16 vCPUs (Intel Xeon).", "HSE06 single point (8 atoms, 96 k-points): 26 s on 16 vCPUs (Intel Xeon).", "HSE06+SOC single point with band energies (8 atoms, 25 k-points, bands at 2 k-points): 88 s on 16 vCPUs (Intel Xeon).", "Together these used 46 vCPU-minutes."]}}